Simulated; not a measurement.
{"formula": "Sr2Pd4ZnSb3", "space_group": "P-4m2", "property": "orbital make-up of the electronic states", "method": {"name": "r²SCAN, with Löwdin's projections of the states", "program": "our DFT code", "known_error": "In our tests on 61 crystals, our DFT code and VASP agreed within 0.05 eV on a centre and 1 point on a share nine times in ten, but another choice of orbitals often changes a share by 10 to 60% of itself, and typically moves a centre by 0.1 eV, or by 0.3 for an early metal's d and 0.7 for a metal's p."}, "notes": ["Our DFT code projects the states on free atoms' orbitals, made orthogonal by Löwdin's method, and our own script averages over energy, so counts and shares are approximate.", "A shell's centre is the mean energy of the middle 80% of its filled states, over all its element's atoms, and its marks are the means around their 10% and 90% points. Its count includes its share of the bonds, so a formally empty shell has one too.", "In our tests against measurement (in arXiv:1505.05245 and arXiv:2007.11150), r²SCAN put the d states of Zn and Cd 1.6 to 3.2 eV too high.", "Energies are from the Fermi level, and states are counted down to −12 eV, or −17 for Zn 3d, Sb 5s and Sb 5p. A shell may have gaps between its marks, so its centre is a mean and needn't be a level. Weight in a distant band can pull a mark far out, and the centre too.", "Densities of states are of both spins, and are converged to about 5%, except beside narrow peaks and in dips. Those at the Fermi level are averaged over about 0.1 eV, so beside a steep edge they take in its tail.", "The rest of the states lies in shells that aren't named, such as most elements' outer s, or in no orbital, as between the atoms. Most metals' empty p shells aren't projected on, so their neighbours' counts and shares take in part of that weight.", "The empty d shell of Sr is projected on for the shares, and not for the counts.", "The d shell of Sr is wide enough to take in part of the neighbours' states, so its weight at the Fermi level can be too high.", "These states are calculated without spin–orbit coupling, which would split Sb 5p."], "values": {"filled_shells": {"Pd 4d": {"electrons_per_atom": 9.5, "centre_eV": -3.32, "lower_mark_eV": -4.7, "upper_mark_eV": -1.8}, "Zn 3d": {"electrons_per_atom": 10.0, "centre_eV": -7.53, "lower_mark_eV": -7.6, "upper_mark_eV": -7.4}, "Sb 5s": {"electrons_per_atom": 1.6, "centre_eV": -9.89, "lower_mark_eV": -10.7, "upper_mark_eV": -4.6}, "Sb 5p": {"electrons_per_atom": 3.9, "centre_eV": -3.24, "lower_mark_eV": -5.3, "upper_mark_eV": -0.6}}, "states_at_the_fermi_level_per_eV_per_atom": 0.4, "mean_states_per_eV_per_atom_in_ranges_from_the_fermi_level": {"−1.5 to 0 eV": 0.52, "−0.3 to 0 eV": 0.43, "0 to 0.3 eV": 0.38, "0 to 1.5 eV": 0.36}, "shares_at_the_fermi_level_percent": {"Sb 5p": 38, "Pd 4d": 28, "Sr 4d": 20, "Sb 5s": 2, "the rest": 13}, "states_at_the_fermi_level_per_eV_per_atom_of_its_element": {"Sr 4d": 0.4, "Pd 4d": 0.28, "Zn 3d": 0.005, "Sb 5s": 0.029, "Sb 5p": 0.51}}, "structure": {"cell": {"a": 4.61, "c": 10.538}, "sites": [["Sr", "2g", 0, 0.5, 0.2466], ["Pd", "1a", 0, 0, 0], ["Pd", "1b", 0.5, 0.5, 0], ["Pd", "2g", 0, 0.5, 0.6176], ["Zn", "1c", 0.5, 0.5, 0.5], ["Sb", "1d", 0, 0, 0.5], ["Sb", "2g", 0, 0.5, 0.8686]], "relaxed_in": "r²SCAN", "starting_structure": "a calculated one from the Alexandria database"}, "ground_state": {"method": "r²SCAN", "program": "our DFT code", "energy_above_hull_meV_per_atom": 20, "magnetic_order": "none"}, "notes_on_the_results": {"notes": ["Within 1.5 eV of the Fermi level the density of states, per eV and atom and averaged over about 0.1 eV, is highest (0.73) at −1.00 eV. It stays above half of that from −1.83 to +0.18 eV, which reaches beyond those 1.5 eV. Within 1.5 eV of the Fermi level it is lowest (0.30) at +1.35 eV."]}, "run_times": {"this_property": ["Our DFT code, r²SCAN single point with density of states, 2 runs (10 atoms, 256 k-points, 1,372-point k-mesh for the density of states): 36 to 39 s each on 16 vCPUs (AMD EPYC).", "Of these, the runs added for the analysis of the shells (methods run: r²SCAN) used 9.6 vCPU-minutes.", "Of these, the runs added for the analysis of the Fermi level (methods run: r²SCAN) used 10 vCPU-minutes.", "A calculation may also rest on runs that weren't added for it."]}}